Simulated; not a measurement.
{"formula": "NbCoP2", "space_group": "Pnma", "property": "plasma frequency and Fermi velocity", "method": {"name": "r²SCAN", "program": "The DFT code and BoltzTraP2 26.3.1", "known_error": "In our tests on 28 metals, its plasma frequencies missed the measured ones by 13% in the median and were mostly too high, most of all in the magnets Fe and FeSn, at 1.7 and 2.6 times the measured."}, "notes": ["BoltzTraP2 interpolated the bands from 441 irreducible k-points. The sums over the Fermi surface are at 300 K, without spin–orbit coupling. The plasma frequency is Drude's, unscreened. All electrons are taken to have one mean free path λ, which isn't calculated. Correlations that make electrons heavier are left out.", "The remaining notes are on the crystal's structure and ground state.", "r²SCAN puts the magnetic metals Cr, Fe and Co too low in energy beside many of their compounds, so one that has been made can seem unstable, most of all where that element is among its competing phases."], "values": {"plasma_frequency_eV": 3.09, "rms_fermi_velocity_1e5_m_per_s": 3.29, "resistivity_times_mean_free_path_1e-16_ohm_m2": 18.1, "lowest_plasma_frequency_eV": 2.24, "highest_plasma_frequency_eV": 3.7, "resistivity_times_mean_free_path_along_best_axis_1e-16_ohm_m2": 12.8, "resistivity_times_mean_free_path_along_worst_axis_1e-16_ohm_m2": 32.0}, "structure": {"cell": {"a": 5.338, "b": 3.33, "c": 12.135}, "sites": [["Nb", "4c", 0.008, 0.25, 0.1719], ["Co", "4c", 0.0086, 0.25, 0.4146], ["P", "4c", 0.1367, 0.25, 0.6864], ["P", "4c", 0.2042, 0.25, 0.9629]], "relaxed_in": "r²SCAN", "starting_structure": "a calculated one from the Open Quantum Materials Database"}, "ground_state": {"method": "r²SCAN", "program": "dft", "energy_above_hull_meV_per_atom": 30, "magnetic_order": "none"}, "notes_on_the_results": {"notes": ["The plasma frequency is 3.70 eV along b, 3.17 along a and 2.24 along c, with a root mean square of 3.09. On their own k-mesh, these sums have 0.46 states per eV and atom at the Fermi level.", "The resistivity times λ is 12.8 × 10⁻¹⁶ Ω m² along b, 17.8 along a and 32.0 along c, with a harmonic mean of 18.1."]}, "run_times": {"this_property": ["r²SCAN single point with band energies, 5 runs (16 atoms, 192 k-points): from 12 s (bands at 72 k-points) to 28 s (bands at 320 k-points) on 16 vCPUs (AMD EPYC), summing to 1.8 min.", "BoltzTraP2, band interpolation and Boltzmann transport, 3 runs (16 atoms, 8 bands): from 5 s (72 irreducible k-points) to 8 s (441 irreducible k-points) on 4 vCPUs (AMD EPYC), summing to 18 s.", "Together these used 29 vCPU-minutes."]}}